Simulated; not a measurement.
{"formula": "Ce2O(AsO4)2", "space_group": "Cmce", "property": "spin–orbit splittings at the band edges", "method": {"name": "r²SCAN with spin–orbit coupling", "program": "dft", "known_error": "In our tests on 11 semiconductors with no atom heavier than tellurium, r²SCAN's split-off energies were typically 5% under the measured ones (in Carrier and Wei, arXiv:cond-mat/0403409), while its gaps are usually too narrow, and its spin splittings have had only one test against measurement (Sakano et al., arXiv:1205.3005)."}, "notes": ["The bands, and so the gap, were made self-consistent with spin–orbit coupling, with no atom moved.", "The crystal has an inversion, which with time reversal keeps every level twofold, so no band's spins are split.", "The remaining notes are on the crystal's structure and ground state.", "The gap in r²SCAN is typically 20 to 30% too narrow, by our tests."], "values": {"r²SCAN_gap_without_the_coupling_eV": 2.27, "r²SCAN_gap_with_the_coupling_eV": 2.18, "valence_top_at": "Γ", "conduction_bottom_at": "Γ", "valence_spin_splitting_meV": 0, "valence_spin_splitting_coefficient_α_eV_Å": 0, "conduction_spin_splitting_meV": 0, "conduction_spin_splitting_coefficient_α_eV_Å": 0}, "structure": {"cell": {"a": 7.223, "b": 9.342, "c": 12.988}, "sites": [["Ce", "8f", 0, 0.2025, 0.0653], ["As", "8f", 0, 0.1025, 0.3551], ["O", "4a", 0, 0, 0], ["O", "8f", 0, 0.0732, 0.6199], ["O", "8f", 0, 0.1284, 0.2284], ["O", "16g", 0.1768, 0.1871, 0.4166]], "relaxed_in": "r²SCAN", "starting_structure": "a guess, made by putting other elements into another crystal's structure, and relaxing or resizing it with learned potentials"}, "ground_state": {"method": "r²SCAN", "program": "dft", "energy_above_hull_meV_per_atom": 0, "magnetic_order": "none"}, "notes_on_the_results": {"notes": ["Without the coupling, neither edge is a threefold level that lies clear of the other bands, so no split-off energy is given."]}, "run_times": {"this_property": ["r²SCAN+SOC single point with band energies (26 atoms, 24 k-points, with a search for the band edges over many further k-points): 27 s on 16 vCPUs (Intel Xeon)."]}}